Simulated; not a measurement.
{"formula": "Pd14CuIn", "space_group": "Amm2", "property": "Bader charges", "method": {"name": "r²SCAN, with Bader's analysis of the density", "program": "our DFT code", "known_error": "In our tests on over 100 crystals, our DFT code's and VASP's mean charges of an element differed by 0.01 e in the median, and by about 0.3 e at most, in perchlorates, where our DFT code's match a calculation with all the electrons."}, "notes": ["Sites are numbered by element in the order of the structure's list, and are given only where an element's atoms differ by 0.05 e or more.", "A Bader charge is not an oxidation state: in a salt it's usually smaller, and in an alloy it also counts how the atoms share the space.", "Our own script averages the atoms' charges, and gives any maximum of the density on a bond between two like atoms of a non-metal or metalloid to those atoms.", "Electrons between the atoms, as in an electride, count as an atom's unless the density has a maximum there."], "caution": "The crystal's structure or ground state is in some doubt; see the notes after the results.", "values": {"mean_charges_e": {"Pd": -0.08, "Cu": 0.23, "In": 0.85}, "charges_of_unlike_sites_e": {"Pd1": -0.02, "Pd2": -0.01, "Pd3": -0.07, "Pd4": -0.04, "Pd5": -0.01, "Pd6": -0.19, "Pd7": -0.11}, "mean_basin_volumes_Å3": {"Pd": 15.3, "Cu": 11.8, "In": 14.1}}, "structure": {"cell": {"a": 9.075, "b": 5.555, "c": 9.54}, "sites": [["Pd", "2a", 0, 0, 0], ["Pd", "2a", 0, 0, 0.5004], ["Pd", "4c", 0.2484, 0, 0.1676], ["Pd", "4c", 0.2526, 0, 0.669], ["Pd", "4d", 0, 0.249, 0.7505], ["Pd", "4e", 0.5, 0.25, 0.0874], ["Pd", "8f", 0.2534, 0.2474, 0.9173], ["Cu", "2b", 0.5, 0, 0.8362], ["In", "2b", 0.5, 0, 0.3362]], "relaxed_in": "r²SCAN", "starting_structure": "a calculated one from the Alexandria database"}, "ground_state": {"method": "r²SCAN", "program": "our DFT code", "energy_above_hull_meV_per_atom": 31, "magnetic_order": "ferromagnetic", "kind_of_order_is_decided_in_this_method": false}, "notes_on_the_results": {"notes": ["The remaining notes are on the crystal's structure and ground state.", "The magnetic order is undecided, since the lowest states are too close to rank with confidence. DFT often gives a metal weak moments that the real one lacks, so this one's may not be real."]}, "run_times": {"this_property": ["Our DFT code, r²SCAN single point with Bader charges (16 atoms, 960 k-points, spin-polarised): 6.0 min on 16 vCPUs (Intel Xeon)."]}}